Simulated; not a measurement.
{"formula": "Sc3AuAl2", "space_group": "P4/mmm", "property": "Mössbauer parameters", "of": {"nucleus": "197Au"}, "method": {"name": "r²SCAN", "program": "dft", "known_error": "Those of linear gold(I) were 11 to 38% too small, and those of square-planar gold(III) up to 1.9 mm/s off, most of all where the measured one is near zero."}, "notes": ["Spin–orbit coupling is left out, which can move the gradients at and beside Au. In our tests it moved some heavy elements' by next to nothing, and Bi's in Bi₂Se₃ by over half.", "The line was fitted to shifts from −1.47 to +2.45 mm/s, so one outside that range may be further off."], "structure": {"cell": {"a": 3.426, "c": 9.893}, "sites": [["Sc", "1a", 0, 0, 0], ["Sc", "2g", 0, 0, 0.336], ["Au", "1d", 0.5, 0.5, 0.5], ["Al", "2h", 0.5, 0.5, 0.1649]], "relaxed_in": "r²SCAN", "starting_structure": "a calculated one from the Alexandria database"}, "values": {"sites": {"Au": {"isomer_shift_mm_per_s": null, "quadrupole_splitting_mm_per_s": -0.61, "Vzz_1e21_V_per_m2": -5.79, "asymmetry": 0, "Vzz_axis": "along c"}}}, "ground_state": {"method": "r²SCAN", "program": "dft", "energy_above_hull_meV_per_atom": 37, "magnetic_order": "none"}, "notes_on_the_results": {"notes": ["The parameters are for atoms at rest. Velocities are for the γ ray of 77.3 keV. The splitting has the sign of eQVzz, for the ground level's tabulated quadrupole moment Q of +547 mb (Stone, IAEA, INDC(NDS)-0833, 2021).", "At Au the isomer shift comes out as +5.34 mm/s.", "By Löwdin's projections in the DFT code, Au's d orbitals hold 9.57 electrons, and dxy + dx²−y² − (dxz + dyz)/2 − dz² is +0.01, with z along the axis of Vzz. These counts move charge from anions to cations, so they compare only between sites with like neighbours, and to about 0.03 electron. A positive imbalance makes Vzz more positive, but uneven p orbitals, which aren't counted, often outweigh it.", "The isomer shift is against a source in Pt, from the density at the nucleus by a straight line that is fitted to the measured shifts of 12 sites. It misses those by nearly a fifth of their range, so the shift isn't given as a value."]}, "run_times": {"this_property": ["r²SCAN single point with electric field gradients (6 atoms, 3,380 k-points): 32 s on 4 vCPUs (Intel Xeon).", "r²SCAN single point with electric field gradients on a coarser k-mesh as a check (6 atoms, 1,568 k-points): 43 s on 4 vCPUs (Intel Xeon).", "r²SCAN single point (6 atoms, 768 k-points): 7 s on 4 vCPUs (AMD EPYC).", "Together these used 5.5 vCPU-minutes."]}}